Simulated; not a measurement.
{"formula": "Sc4Ni2C5", "space_group": "Pmm2", "property": "plasma frequency and Fermi velocity", "method": {"name": "r²SCAN", "program": "The DFT code and BoltzTraP2 26.3.1", "known_error": "In our tests on 28 metals, its plasma frequencies missed the measured ones by 13% in the median and were mostly too high, most of all in the magnets Fe and FeSn, at 1.7 and 2.6 times the measured."}, "notes": ["BoltzTraP2 interpolated the bands from 670 irreducible k-points. The sums over the Fermi surface are at 300 K, without spin–orbit coupling. The plasma frequency is Drude's, unscreened. All electrons are taken to have one mean free path λ, which isn't calculated. Correlations that make electrons heavier are left out."], "structure": {"cell": {"a": 3.336, "b": 10.942, "c": 3.556}, "sites": [["Sc", "1a", 0, 0, 0], ["Sc", "1d", 0.5, 0.5, 0.2257], ["Sc", "2g", 0, 0.3021, 0.7245], ["Ni", "2h", 0.5, 0.1155, 0.5156], ["C", "1b", 0, 0.5, 0.7323], ["C", "2h", 0.5, 0.1694, 0.0147], ["C", "2h", 0.5, 0.2767, 0.2221]], "relaxed_in": "r²SCAN", "starting_structure": "a calculated one, made by putting other elements into a structure from the Materials Project or the Crystallography Open Database and relaxing it with the learned potential PET-OMat"}, "values": {"plasma_frequency_eV": 2.8, "rms_fermi_velocity_1e5_m_per_s": 4.1, "resistivity_times_mean_free_path_1e-16_ohm_m2": 26.8, "lowest_plasma_frequency_eV": 0.99, "highest_plasma_frequency_eV": 4.41, "resistivity_times_mean_free_path_along_best_axis_1e-16_ohm_m2": 11.4, "resistivity_times_mean_free_path_along_worst_axis_1e-16_ohm_m2": 175}, "ground_state": {"method": "r²SCAN", "program": "dft", "energy_above_hull_meV_per_atom": 0, "magnetic_order": "none"}, "notes_on_the_results": {"notes": ["The plasma frequency is 4.41 eV along a, 1.75 along c and 0.99 along b, with a root mean square of 2.80. On their own k-mesh, these sums have 0.21 states per eV and atom at the Fermi level.", "The resistivity times λ is 11.4 × 10⁻¹⁶ Ω m² along a, 54.7 along c and 175 along b, with a harmonic mean of 26.8."]}, "run_times": {"this_property": ["r²SCAN single point with band energies, 5 runs (11 atoms, 360 k-points): from 12 s (bands at 110 k-points) to 20 s (bands at 320 k-points) on 16 vCPUs (AMD EPYC), summing to 80 s.", "BoltzTraP2, band interpolation and Boltzmann transport, 3 runs (11 atoms, 6 bands): from 5 s (110 irreducible k-points) to 8 s (670 irreducible k-points) on 4 vCPUs (Intel Xeon), summing to 18 s.", "Together these used 23 vCPU-minutes."]}}